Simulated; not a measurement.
{"formula": "Nb2AlC", "space_group": "P6_3/mmc", "property": "relaxed structure and ground state", "method": {"name": "optB88-vdW", "program": "VASP 6.6.1", "in_general": "The crystal is relaxed with density functional theory in VASP, a plane-wave PAW code, using optB88-vdW, a nonlocal van der Waals functional, with spin. DFT starts from a learned potential's guess (PET-MAD or PET-OMat) where that lies near the starting structure, and from the starting structure too where the guess goes far. A few collinear magnetic orders are tried wherever a moment survives, and the relaxation keeps the starting symmetry unless such an order lowers it. All this is at 0 K, for perfectly ordered crystals, without zero-point energy, spin–orbit coupling or a Hubbard U. VASP gives the energies, forces and stresses, and our own optimiser moves the atoms and the cell, with the stress corrected for the finite cutoff."}, "structure": {"cell": {"a": 3.123, "c": 13.899}, "sites": [["Nb", "4f", "1/3", "2/3", 0.5897], ["Al", "2c", "1/3", "2/3", 0.25], ["C", "2a", 0, 0, 0]], "relaxed_in": "optB88-vdW", "starting_structure": "a calculated one from the Materials Project", "before_relaxation": {"space_group": "P6_3/mmc", "cell": {"a": 3.123, "c": 13.938}, "sites": [["Nb", "4f", "1/3", "2/3", 0.5897], ["Al", "2c", "1/3", "2/3", 0.25], ["C", "2a", 0, 0, 0]]}}, "values": {"volume_Å3_per_atom": 14.68, "density_g_per_cm3": 6.36, "formation_energy_eV_per_atom": -0.558, "band_gap_eV": 0.0, "magnetic_order": "none"}, "notes_on_the_results": {"notes": ["Relaxed Nb₂AlC: space group P6_3/mmc, 8 atoms in the primitive cell, 14.68 Å³ per atom, 6.36 g/cm³", "Neighbours: Nb has 3 C at 2.19 Å, 3 Al at 2.87 Å and 9 Nb (3 at 3.08 and 6 at 3.12 Å). Al has 6 Nb at 2.87 Å and 6 Al at 3.12 Å [anticuboctahedron]. C has 6 Nb at 2.19 Å [CNb₆ octahedron].", "Formation energy: −0.558 eV per atom, from bcc Nb (space group Im-3m), fcc Al (space group Fm-3m) and graphite (space group P6_3/mmc).", "Magnetism: no moments. No lower state came from starting with parallel spins.", "Band gap (optB88-vdW): none, so it is a metal. The density of states at the Fermi level, averaged over about 0.1 eV, is 0.44 per eV per atom."]}, "run_times": {"this_calculation": ["VASP, optB88-vdW single point, 4 runs (8 atoms): from 28 s (72 k-points, spin-polarised, light settings) to 43 s (300 k-points, spin-polarised, light settings) on 16 vCPUs (AMD EPYC), summing to 2.4 min.", "The learned potential PET-OMat, finite-difference Hessian to precondition DFT's relaxation, 2 runs (8 atoms): 12 s each on 4 vCPUs (AMD EPYC).", "VASP, optB88-vdW relaxation, 2 runs (8 atoms, 4 steps): 1.7 min (300 k-points) and 1.9 min (507 k-points) on 16 vCPUs (AMD EPYC).", "VASP, optB88-vdW single point with band energies (8 atoms, 507 k-points, bands at 114 k-points): 2.0 min on 16 vCPUs (AMD EPYC).", "Together these used 2.2 vCPU-hours."]}}